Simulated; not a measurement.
{"property": "binding of a point defect to a dislocation", "host": "AlP", "host_structure": "zinc-blende", "dislocation": "30° Shockley partial", "burgers_vector": "1/6⟨112⟩, 2.24 Å long", "line": "⟨110⟩", "glide_plane": "{111}", "core": "Al core", "form": "glide set, with its core atoms paired along the line", "defect": "interstitial Cu", "series": ["Interstitials at the 30° Shockley partial (Al core) in AlP, by defect", "Interstitial Cu at the dislocations of AlP, by dislocation"], "definition": "The defect's energy in the perfect crystal less that at its best place found at the core, each over the same cell without it, so that a positive value means attraction. The defect is defined by the atoms added and removed, and may take any shape. The main value has the Fermi level 55% of the way up each method's own gap, which is about as near to the middle as the clean cores stay neutral in HSE06, and on each side the charge that HSE06 makes stable there, among those found. The cores' own bands keep their filling.", "cell": "A periodic cell of 576 atoms, 15.5 Å long along the line, has two straight dislocations of opposite sign, joined by a ribbon of intrinsic stacking fault. Each lies 19 Å from the nearest other, and the cell was strained to cancel its mean stress, except along the line. The two cores are chemically unlike, and can carry opposite charges, which shifts each one's electrostatic potential. One dislocation takes the defect.", "method": "Plane-wave PAW DFT in our DFT code, at 0 K, with no vibrations or spin–orbit coupling. Every run has a cutoff of 330 eV (the middle of its fade, and below the program's default for many elements) and Gaussian smearing of 0.01 eV. r²SCAN relaxed the structures, at its own lattice. The values in HSE06 and a dielectric-dependent r²SCAN hybrid (13.6% exact exchange, which is 1/ε∞ in r²SCAN) are single points on those. Each supercell's energy follows our DFT code's search for lower electronic states, magnetic ones included. The reference is a perfect supercell of 576 atoms with the same length along the line. Forces are under 0.02 eV/Å, at the k-point (¼, ¼, ¼). Charged cells have Kumagai and Oba's correction, with r²SCAN's static permittivity (a mean of 9.5), and the two cells are aligned by the potential at the atoms farthest from the cores. A charge counts only where our own test finds its carriers bound to the defect, and not spread through the cell or along a core. A carrier that only a hybrid's own relaxation would trap is missed.", "search": "At the core the learned potential PET-MAD made 96 relaxations, from unlike hollows and other places and from random leaps. At each charge of the main search another learned potential relaxed 76 starts. In 192 more in all, the interstitial had changed places with a near atom. DFT relaxed 25 structures: the lowest of those, and at other charges its own lowest and some with a bond opened. The perfect crystal was searched likewise, with 5 in DFT.", "known_errors": "This kind of calculation missed its small check against measurements. In Si, r²SCAN binds neutral O 44% and neutral B 90% more strongly than measured, and neutral Au 53% more weakly, though measurements average over sites. A weaker check of sites, mostly against images of nitride alloys, passed with 9 of 10: in eight cases in GaN, AlN and diamond (four from one experiment) r²SCAN puts the solute on the observed side of the core, as its size alone would, and in GaN it picks the dislocation that gathers more Al, but not the one that gathers more Mg. Binding energies in other hosts, and the charge levels, are unchecked. In 15 repeats, a cell with 1.8 times the atoms changed r²SCAN's binding by 0.025 eV (3%) on average, and by up to 0.08 eV (20%) for a charged dopant in GaAs. In 5, a longer line changed it by 0.016 eV (1%) on average. In 29 random cases, two searches from different seeds, one twice as wide and neither with exchanges of atoms, gave main values within 0.05 eV in 25. For a vacancy and an interstitial in SiC they differed by 0.6 and 0.7 eV (19 and 66%). In 6 cases the energy at some charge differed by over 0.1 eV, so the other charges and the levels are less sure. On 67 bindings in 14 semiconductors, r²SCAN in VASP differed by 0.024 eV (2%) on average, and at most by 0.18 eV (43%), for Cu in InP. That leaves out five in which VASP ended in another spin state, and those in which it gave no value. In 58 tests of r²SCAN, PBEsol and RPBE on small cells, these settings gave forces within 0.5% of those at 600 eV with the default cores.", "doubts": ["A charged defect's binding here includes the electrostatic potential of a charged line, which depends on the distance to the other core, and in a real crystal on its screening.", "Some of these results are doubtful; see the notes after them."], "charge": {"at_the_core": 1, "in_the_perfect_crystal": 1}, "binding_energy_eV": {"r²SCAN": 0.44, "HSE06": 0.54, "dielectric-dependent r²SCAN hybrid": 0.48}, "agreement": "All find attraction. They span 0.10 eV, or 21% of their mean size.", "by_charge": {"+3": {"r²SCAN at the core": "3 P + 3 Al at 2.28–2.67 Å, 0.0 μB, but not stable while the clean core is neutral, so the core itself may hold these carriers", "r²SCAN in the perfect crystal": "not calculated"}, "+2": {"r²SCAN at the core": "3 P + 3 Al at 2.28–2.66 Å, 1.0 μB, but not stable while the clean core is neutral, so the core itself may hold these carriers", "r²SCAN in the perfect crystal": "not calculated"}, "+1": {"r²SCAN at the core": "2 P + 2 Al at 2.35–2.78 Å, 0.0 μB", "r²SCAN in the perfect crystal": "4 P + 6 Al at 2.39–2.80 Å, 0.0 μB", "binding_eV": {"r²SCAN": 0.44, "HSE06": 0.54}}, "0": {"r²SCAN at the core": "changes the other dislocation's bonds, probably by passing carriers to it", "r²SCAN in the perfect crystal": "leaves electrons in a band"}, "−1": {"r²SCAN at the core": "changes the other dislocation's bonds, probably by passing carriers to it", "r²SCAN in the perfect crystal": "leaves electrons in a band"}}, "charge_levels": {"about": "Transitions between the charges that count, in eV above the perfect crystal's valence edge, so with no shallow, hydrogen-like ones. HSE06 has only the charges that r²SCAN makes stable, or nearly so, in or near its gap, at the core or in the crystal. The core's are given only within the window in which the clean core stays neutral, as judged by the clean array's bands and by opening a bond to trap two carriers. Here it's narrowed by a deeper trap, which separate runs found by relaxing a guest's charged form without the guest.", "r²SCAN": {"crystal's_gap": 1.92, "in_the_perfect_crystal": "none found", "window": [1.04, 1.85], "at_the_core": "none found", "binding_eV_with_the_Fermi_level_at_the_window's_ends": [0.44, 0.44]}, "HSE06": {"crystal's_gap": 2.28, "in_the_perfect_crystal": "none found", "window": [1.26, 2.28], "at_the_core": "none found", "binding_eV_with_the_Fermi_level_at_the_window's_ends": [0.54, 0.54]}}, "by_place": {"about": "r²SCAN's binding at each unlike place that it relaxed, with the charge +1 there and in the perfect crystal.", "columns": ["x from the core's middle (Å)", "y", "the clean site's volume (% over the crystal's)", "nearest atoms", "binding (eV)"], "rows": [[0.2, 0.0, 3.7, "2 P + 2 Al at 2.35–2.78 Å", 0.44], [0.0, -1.3, 3.7, "3 P + 3 Al at 2.28–2.67 Å", 0.42], [0.8, 1.4, 1.3, "3 P + 3 Al at 2.41–2.91 Å", 0.39], [-0.9, -1.2, 3.2, "3 P + 4 Al at 2.33–2.63 Å", 0.37], [1.1, 2.3, 0.1, "3 P + 5 Al at 2.30–2.74 Å", 0.34], [-4.0, -1.2, 0.9, "4 P + 5 Al at 2.34–2.91 Å", 0.26], [-2.7, -4.4, 2.6, "4 P + 6 Al at 2.40–2.89 Å", 0.11], [0.0, -0.9, 4.5, "3 P + 3 Al at 2.34–2.66 Å", -0.42]]}, "structures_in_r²SCAN": {"about": "Of the main states. Atoms are given in Å from the guest, with z along the line, and at the core y normal to {111}. The crystal's nearest neighbours are 2.37 Å apart. An interstitial's clean site is the six nearest atoms of the clean cell. A Löwdin charge depends on its basis, and suits only a comparison of the two places.", "clean_core": {"period_ang": 7.75, "in_7.75_ang_of_line": {"rings_of_3_4_5_or_7_atoms": {"5": 3}, "atoms_without_their_four_usual_neighbours": {"Al bonded to 1 Al and 3 P": 2}}, "shortest_and_longest_bonds_ang": {"Al–P": [2.32, 2.46], "Al–Al": [2.59, 2.59]}, "least_and_greatest_bond_angle_deg": [87, 127]}, "at_the_core": {"ang_from_the_core's_middle": 0.2, "side": "level with its middle", "clean_site's_Voronoi_volume_percent_over_the_crystal's": 3.7, "electron's_potential_energy_at_the_clean_site_over_the_far_atoms'_eV": 0.45, "nearest_atoms": "2 P + 2 Al at 2.35–2.78 Å", "host_atoms_that_moved_over_0.3_bonds": 0, "Lowdin_charge_e": 0.73, "moment_added_to_the_cell_muB": 0.0, "charge_correction_eV": 0.08, "atoms": ["Cu 0.00 0.00 0.00", "P 1.74 -0.44 1.52", "P -1.88 -0.42 -1.36", "Al 0.02 0.64 -2.57", "Al -0.17 0.62 2.70", "P 2.06 -0.49 -2.24", "Al 3.09 0.37 -0.29", "Al -3.23 0.37 0.45", "P -2.20 -0.49 2.39", "P -0.03 2.87 -1.80", "Al 1.65 -2.83 1.24", "Al -1.79 -2.80 -1.12", "P -0.10 2.88 2.06", "P -0.62 -3.56 0.87", "Al -1.18 3.60 0.13", "Al 1.70 -2.82 -2.63", "P 3.23 2.74 -0.07"]}, "in_the_perfect_crystal": {"nearest_atoms": "4 P + 6 Al at 2.39–2.80 Å", "host_atoms_that_moved_over_0.3_bonds": 0, "Lowdin_charge_e": 0.86, "moment_added_to_the_cell_muB": 0.0, "charge_correction_eV": 0.08, "atoms": ["Cu 0.00 0.00 0.00", "P -1.13 0.79 -1.95", "P 2.25 0.79 0.00", "P 0.00 -2.39 0.00", "P -1.13 0.79 1.95", "Al 1.14 1.62 -1.98", "Al 1.14 1.62 1.98", "Al -1.14 -1.62 -1.98", "Al -2.29 1.62 0.00", "Al 2.29 -1.62 0.00", "Al -1.14 -1.62 1.98"]}}, "notes_on_the_results": {"doubts": ["In HSE06 the clean cell would itself take up charge at that Fermi level, so the neutral line isn't the true reference there."]}, "run_times": ["r²SCAN relaxation of the host alone in the dipole's cell, with a search for lower electronic states, in our DFT code (576 atoms): 26 s on one H100.", "a search of a defect's sites and shapes, with the learned potential PET-MAD, 2 runs (576 atoms): 450 to 522 s each on 16 vCPUs (AMD EPYC 9755).", "r²SCAN relaxation of the defect in the dipole's cell, with a search for lower electronic states, in our DFT code, 25 runs (577 atoms): 42 to 80 s each on one H100.", "relaxations with a learned potential, and not DFT, 13 runs (577 atoms): 4 to 20 s each on one shared H100.", "r²SCAN relaxation of the host after the guest has left, in the dipole's cell, with a search for lower electronic states, in our DFT code (576 atoms): 34 s on one H100.", "HSE06 single point of the defect in the dipole's cell, with a search for lower electronic states, in our DFT code, 4 runs (577 atoms): 57 to 58 s each on one H100.", "HSE06 single point of the host alone in the dipole's cell, with a search for lower electronic states, in our DFT code (576 atoms): 45 s on one H100.", "r²SCAN relaxation of carriers that the clean core traps, in the dipole's cell, with a search for lower electronic states, in our DFT code, 2 runs (576 atoms): 24 to 43 s each on one H100.", "HSE06 single point of carriers that the clean core traps, in the dipole's cell, with a search for lower electronic states, in our DFT code (576 atoms): 45 s on one H100.", "dielectric-dependent r²SCAN hybrid single point of the defect in the dipole's cell, with a search for lower electronic states, in our DFT code (577 atoms): 76 s on one H100.", "dielectric-dependent r²SCAN hybrid single point of the host alone in the dipole's cell, with a search for lower electronic states, in our DFT code (576 atoms): 65 s on one H100.", "r²SCAN relaxation of the host alone in the perfect supercell, with a search for lower electronic states, in our DFT code (576 atoms): 24 s on one H100.", "r²SCAN relaxation of the defect in the perfect supercell, with a search for lower electronic states, in our DFT code, 5 runs (577 atoms): 36 to 56 s each on one H100.", "HSE06 single point of the defect in the perfect supercell, with a search for lower electronic states, in our DFT code (577 atoms): 64 s on one H100.", "HSE06 single point of the host alone in the perfect supercell, with a search for lower electronic states, in our DFT code (576 atoms): 44 s on one H100.", "dielectric-dependent r²SCAN hybrid single point of the defect in the perfect supercell, with a search for lower electronic states, in our DFT code (577 atoms): 73 s on one H100.", "dielectric-dependent r²SCAN hybrid single point of the host alone in the perfect supercell, with a search for lower electronic states, in our DFT code (576 atoms): 68 s on one H100."]}